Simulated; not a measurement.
{"formula": "Fe2P2O7", "space_group": "P-1", "property": "surface energy and band edges", "of": {"face": "(1 0 0)", "termination": "Fe, with 2 O at 0.90 Å beneath it as cut"}, "method": {"name": "r²SCAN+U (U = 2.5 eV on Fe) on a slab", "program": "dft"}, "notes": ["Those differ slightly, which adds to the error of any difference between the runs, and can by itself fail a check.", "The cut parts a slightly buckled plane of atoms, and a face that ends in the whole plane can have very different values.", "The cut breaks 21.3 Fe–O (2.07 to 2.49 Å) bonds per nm², for the two new faces together.", "In the slab, the orbitals that have a U started from the crystal's own filling. The free atoms were slightly shaken. The outer ions' other fillings weren't searched, and one may lie lower.", "The slab is bare and stoichiometric. A learned potential (PET-OMat) chose its cut and starting positions, from which r²SCAN+U relaxed it.", "The remaining notes are on the crystal's structure and ground state.", "In our tests on oxides, the gap in r²SCAN with a U missed measured ones by 0.5 eV on average, and was about as often too wide as too narrow.", "r²SCAN+U can choose the wrong magnetic order, or give one to a crystal that really has none."], "caution": "Some of these results are doubtful; see the notes after them.", "values": {"surface_energy_J_per_m2": null, "ionisation_energy_eV": null, "electron_affinity_eV": null}, "structure": {"cell": {"a": 4.503, "b": 5.253, "c": 5.525, "alpha": 103.7, "beta": 97.93, "gamma": 99.09}, "sites": [["Fe", "2i", 0.4826, 0.318, 0.6991], ["P", "2i", 0.0914, 0.784, 0.7868], ["O", "1a", 0, 0, 0], ["O", "2i", 0.2126, 0.3812, 0.3698], ["O", "2i", 0.2757, 0.9351, 0.6355], ["O", "2i", 0.2786, 0.6223, 0.9195]], "relaxed_in": "r²SCAN+U (U = 2.5 eV on Fe)", "starting_structure": "a measured one from the Crystallography Open Database", "slab": {"atoms": 66, "thickness_A": 13.1, "surface_cell": {"a": 5.53, "b": 10.51, "gamma": 76.3}}}, "ground_state": {"method": "r²SCAN+U", "program": "dft", "energy_above_hull_meV_per_atom": 0, "magnetic_order": "antiferromagnetic"}, "notes_on_the_results": {"notes": ["The slab, or the cell that it's set against, may not have kept the crystal's state of spins and orbitals. More than 3.5 Å below the face, neighbouring atoms move 0.5 Å against each other as the slab relaxes, so it may no longer be a piece of this crystal. So its figures are unreliable, and none is given as a value."], "on_the_method": {"known_error": "None applies, since it gives no value."}}, "run_times": {"this_property": ["The learned potential PET-OMat, first guess at the structure, which DFT may not use (22 atoms): 12 s on 4 vCPUs (AMD EPYC).", "The learned potential PET-OMat, screening and relaxations of candidate slabs, 4 runs: from 2.4 min (at most 96 atoms, 1 face) to 11 min (at most 96 atoms, 12 faces) on 16 vCPUs (AMD EPYC), summing to 24 min.", "r²SCAN+U relaxation in a fixed cell, 8 runs (spin-polarised): from 43 s (22 atoms, 50 k-points, 6 steps) to 7.5 min (66 atoms, 6 k-points, cell with vacuum, 26 steps) on 16 vCPUs (AMD EPYC), summing to 20 min.", "r²SCAN+U single point, 11 runs (spin-polarised): from 11 s (22 atoms, 60 k-points) to 85 s (66 atoms, 20 k-points, cell with vacuum) on 16 vCPUs (AMD EPYC), summing to 7.5 min.", "r²SCAN+U single point with band energies, 3 runs (spin-polarised): from 10 s (22 atoms, 32 k-points, bands at 1 k-point) to 3.3 min (66 atoms, 20 k-points, bands at 38 k-points, cell with vacuum) on 16 vCPUs (AMD EPYC), summing to 6.1 min.", "r²SCAN+U single point with band energies (22 atoms, 24 k-points, bands at 1 k-point, spin-polarised): 16 s on 4 vCPUs (AMD EPYC).", "HSE06 single point with band energies (22 atoms, 24 k-points, bands at 7 k-points, spin-polarised): 62 s on 16 vCPUs (AMD EPYC).", "HSE06 single point, 2 runs (44 atoms, spin-polarised, cell with vacuum): 45 min (9 k-points) and 53 min (6 k-points) on 16 vCPUs (AMD EPYC).", "r²SCAN+U relaxation in a fixed cell, with its SCF unconverged (44 atoms, 12 k-points, spin-polarised, cell with vacuum): 6.6 min on 16 vCPUs (AMD EPYC).", "r²SCAN+U relaxation in a fixed cell (44 atoms, 12 k-points, spin-polarised, cell with vacuum, 8 steps): 20 min on 32 vCPUs (AMD EPYC).", "Together these used 54 vCPU-hours.", "These runs were for 4 cuts of its faces together."]}}